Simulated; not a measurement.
{"formula": "CuNiF4", "space_group": "P2_1/c", "property": "relaxed structure and formation energy", "method": {"name": "r²SCAN+U (U = 3 eV on Cu and 2.4 eV on Ni)", "program": "dft", "known_error": "On oxides, oxysalts and halides of mono- and divalent Cu in our tests, each left out of the fit of its elements' energies, it missed measured formation enthalpies by 0.02 eV per atom on average. Its competing phases and elements may have used one too. Put on one zero, their energies agreed within 0.13 meV per atom in nine of ten, but about one magnetic run in fifty ended in another state."}, "notes": ["A learned potential took the relaxation's first steps, and DFT finished it. No distortion of lower symmetry was looked for, except any that an order of spins or orbitals brings, so the crystal may be unstable against one.", "The hull is built from a list of measured and predicted phases of these elements, in the same method. Most of those were relaxed by a learned potential and then loosely by DFT, which in a few left the potential's cell as it was.", "The energies of the metals with a U, and of O₂, F₂ and Cl₂, each have a shift that is fitted to measured formation enthalpies.", "In our tests on fluorides of Cr and Co, the method favoured the metal's higher valence by about 0.2 eV per metal atom, which bears on the energy above the hull.", "A label such as F1 counts that element's sites, in the structure's order.", "The formation energy is relative to Cu's fitted energy, Ni's fitted energy and F₂'s fitted energy.", "In our tests on five chlorides and bromides, the gap in r²SCAN with a U was up to 1.5 eV too narrow. We have tested no fluoride, whose gap may be several eV too narrow.", "r²SCAN+U can choose the wrong magnetic order, or give one to a crystal that really has none.", "Where Cu is beyond divalent, the gap and the moments can be false: r²SCAN with a U gave both to LaCuO₃, whose films are paramagnetic metals (Wang et al., arXiv:2504.07369, 2025)."], "caution": "Some of these results are doubtful; see the notes after them.", "structure": {"cell": {"a": 5.489, "b": 4.601, "c": 5.678, "beta": 110.64}, "sites": [["Cu", "2a", 0, 0, 0], ["Ni", "2d", 0.5, 0, 0.5], ["F", "4e", 0.1594, 0.2061, 0.3758], ["F", "4e", 0.3461, 0.6972, 0.6622]], "relaxed_in": "r²SCAN+U (U = 3 eV on Cu and 2.4 eV on Ni)", "before_relaxation": {"source": "a guess, made by putting other elements into another crystal's structure, and relaxing or resizing it with learned potentials", "space_group": "P2_1/c", "cell": {"a": 5.425, "b": 4.597, "c": 5.693, "beta": 110.57}, "sites": [["Cu", "2a", 0, 0, 0], ["Ni", "2d", 0.5, 0, 0.5], ["F", "4e", 0.1597, 0.2034, 0.3757], ["F", "4e", 0.3471, 0.6985, 0.6637]]}}, "values": {"formation_energy_eV_per_atom": -2.092, "energy_above_hull_meV_per_atom": 1, "band_gap_eV": 2.8, "gap_is_direct": false, "least_direct_gap_eV": 2.82, "density_g_per_cm3": 4.91, "volume_Å3_per_atom": 11.18, "magnetic_order": "antiferromagnetic", "kind_of_order_is_decided_in_this_method": true, "net_moment_μB_per_formula_unit": 0.0, "dimensions_of_bonding": 3, "is_polar": false, "nearest_neighbours_Å": {"Cu–F": 1.88, "Ni–F": 1.99}, "neighbours": {"Cu": "6 F (2 at 1.88, 2 at 2.01 and 2 at 2.21 Å) [CuF₆ octahedron, uneven bonds, angles 76 to 104°]", "Ni": "6 F (2 at 1.99, 2 at 2.01 and 2 at 2.02 Å) [NiF₆ octahedron, angles 81 to 99°]", "F1": "2 Cu at 1.88 and 2.21 Å and 1 Ni at 1.99 Å", "F2": "1 Cu at 2.01 Å and 2 Ni at 2.01 and 2.02 Å"}, "shortest_distances_of_other_pairs_Å": {"Cu–Ni": 3.18, "Cu–Cu": 3.65, "Ni–Ni": 3.65}, "lowest_mixture_of_other_formulas": [{"formula": "CuF2", "space_group": "P2_1/c", "share_of_atoms": 0.5, "formation_energy_eV_per_atom": -1.878, "structure_is_from": "the Materials Project"}, {"formula": "NiF2", "space_group": "P4_2/mnm", "share_of_atoms": 0.5, "formation_energy_eV_per_atom": -2.309, "structure_is_from": "the Materials Project"}], "energy_above_that_mixture_meV_per_atom": 1}, "notes_on_the_results": {"notes": ["Another structure of this formula, one from Alexandria in space group Pc, lies 16 meV per atom above the crystal.", "The relaxed crystal is itself among the listed phases, one built by analogy with a form of LiCoF₄.", "Occupations of the d shells' natural orbitals, out of 1 for each spin, with U = 3 eV on Cu and 2.4 eV on Ni: Cu, majority 1.00 × 2, 0.99 × 3 and minority 1.00 × 2, 0.99 × 2, 0.20; Ni, majority 1.00 × 4, 0.99 and minority 1.00 × 3, 0.10 × 2.", "The electrons with a U may settle in several states, and this is the lowest that a search found in this cell.", "The band gap is indirect, from Γ to the zone-boundary point k = (0.5, 0.5, −0.5). The least direct gap lies at the zone-boundary point k = (0.5, 0.5, −0.5). Here k is in the reciprocal axes of the conventional cell."]}, "run_times": {"relaxation_and_ground_state": ["The learned potential PET-OMat, first guess at the structure, which DFT may not use (12 atoms): 9 s on 4 vCPUs (AMD EPYC).", "r²SCAN+U single point, 27 runs: from 9 s (12 atoms, 72 k-points, light settings) to 37 s (24 atoms, 40 k-points, spin-polarised, light settings) on 4 vCPUs (AMD EPYC), summing to 9.4 min.", "r²SCAN+U single point, 4 runs (spin-polarised): from 12 s (24 atoms, 45 k-points, light settings) to 26 s (12 atoms, 294 k-points) on 16 vCPUs (AMD EPYC), summing to 72 s.", "r²SCAN+U search for the lowest filling of the orbitals, 2 runs (12 atoms, 24 k-points, spin-polarised, light settings): 14 to 35 s each on 4 vCPUs (AMD EPYC).", "r²SCAN+U relaxation, 2 runs (12 atoms, spin-polarised): 8 s (72 k-points, 7 steps) and 28 s (294 k-points, 5 steps) on 16 vCPUs (AMD EPYC).", "r²SCAN+U single point with band energies, 2 runs (12 atoms, 294 k-points, spin-polarised): 21 s (bands at 53 k-points) and 23 s (bands at 236 k-points) on 16 vCPUs (AMD EPYC).", "Together these used 82 vCPU-minutes."]}}